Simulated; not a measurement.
{"formula": "La3BeSbS7", "space_group": "P6_3", "property": "Mössbauer parameters", "of": {"nucleus": "121Sb"}, "method": {"name": "r²SCAN", "program": "dft", "known_error": "In our tests its isomer shifts missed 16 measured ones by 0.5 mm/s on average, and its quadrupole couplings missed 83 measured ones of various elements, three of them Sb's, by 10% in the median."}, "notes": ["The parameters are for atoms at rest. Velocities are for the γ ray of 37.13 keV. The coupling is eQVzz, for the ground level's tabulated quadrupole moment Q of −543 mb (Stone, IAEA, INDC(NDS)-0833, 2021).", "The isomer shift is against InSb, from the density at the nucleus by a straight line that is fitted to the measured shifts of 16 sites. In our tests that line put InSb itself at +0.47 mm/s, and not at zero. How well it ranks similar crystals hasn't been tested.", "Spin–orbit coupling is left out, which can move the gradients at and beside Sb. In our tests it moved some heavy elements' by next to nothing, and Bi's in Bi₂Se₃ by over half.", "The remaining notes are on the crystal's structure and ground state.", "The gap in r²SCAN is typically 20 to 30% too narrow, by our tests."], "structure": {"cell": {"a": 10.232, "c": 6.36}, "sites": [["La", "6c", 0.143, 0.3977, 0], ["Be", "2b", "1/3", "2/3", 0.4124], ["Sb", "2a", 0, 0, 0.2383], ["S", "2b", "1/3", "2/3", 0.7576], ["S", "6c", 0.0973, 0.2521, 0.5632], ["S", "6c", 0.1142, 0.5917, 0.2822]], "relaxed_in": "r²SCAN", "starting_structure": "a calculated one from the Materials Project"}, "values": {"sites": {"Sb": {"isomer_shift_mm_per_s": -6.57, "quadrupole_coupling_mm_per_s": 4.89, "Vzz_1e21_V_per_m2": -11.2, "asymmetry": 0, "Vzz_axis": "along c"}}}, "ground_state": {"method": "r²SCAN", "program": "dft", "energy_above_hull_meV_per_atom": 96, "magnetic_order": "none"}, "notes_on_the_results": {"notes": ["By Löwdin's projections, Sb's valence shell holds 1.84 s and 2.45 p electrons, of which the p orbital along the axis of Vzz holds 0.89 electrons, and the two across it 0.78 each on average. These counts move charge from anions to cations, so they compare only between sites with like neighbours, and to about 0.03 electron. In our tests an imbalance of under 0.2 electron followed the gradient poorly. In a few test crystals an s electron was worth about −19 mm/s of shift, and a p electron +1."]}, "run_times": {"this_property": ["r²SCAN single point with electric field gradients (24 atoms, 96 k-points): 16 s on 16 vCPUs (AMD EPYC).", "r²SCAN single point (24 atoms, 96 k-points): 21 s on 16 vCPUs (AMD EPYC).", "Together these used 9.9 vCPU-minutes."]}}